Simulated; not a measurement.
{"formula": "CsSnF3", "space_group": "Pnma", "property": "relaxed structure and formation energy", "method": {"name": "r²SCAN", "program": "dft", "known_error": "On oxides and halides in our tests, it missed measured formation enthalpies by 0.07 eV per atom and volumes by 1% on average. Its competing phases and elements may have used any of our builds. Put on one zero, their energies agreed within 0.13 meV per atom in nine of ten, but about one magnetic run in fifty ended in another state."}, "notes": ["The values with spin–orbit coupling rest on a further run, with no atom moved. All the others leave it out.", "The hull is built from a list of measured and predicted phases of these elements, in the same method. Most of those were relaxed by a learned potential and then loosely by DFT, which in a few left the potential's cell as it was.", "A label such as F1 counts that element's sites, in the structure's order.", "The formation energy is relative to bcc Cs, grey Sn and F₂ molecules.", "The gap of a halide in r²SCAN is typically 25 to 35% too narrow, by our tests."], "caution": "Some of these results are doubtful; see the notes after them.", "values": {"formation_energy_eV_per_atom": -2.704, "energy_above_hull_meV_per_atom": 10, "cohesive_energy_eV_per_atom": 4.02, "band_gap_eV": 4.12, "gap_is_direct": false, "least_direct_gap_eV": 4.14, "density_g_per_cm3": 4.58, "volume_Å3_per_atom": 22.37, "magnetic_order": "none", "formation_energy_with_spin_orbit_eV_per_atom": -2.699, "band_gap_with_spin_orbit_eV": 4.1, "least_direct_gap_with_spin_orbit_eV": 4.11, "dimensions_of_bonding": 3, "is_polar": false, "nearest_neighbours_Å": {"Sn–F": 2.03, "Cs–F": 3.01}, "neighbours": {"Cs": "10 F at 3.01 to 3.80 Å", "Sn": "4 F (1 at 2.03, 1 at 2.04 and 2 at 2.28 Å) [SnF₄, all to one side, with angles of 79, 86 and 157°]", "F1": "2 Sn at 2.28 Å (157° apart) and 3 Cs (1 at 3.04, 1 at 3.27 and 1 at 3.80 Å)", "F2": "1 Sn at 2.03 Å and 3 Cs (1 at 3.01 and 2 at 3.08 Å)", "F3": "1 Sn at 2.04 Å and 4 Cs (2 at 3.09 and 2 at 3.43 Å)"}, "lowest_mixture_of_other_formulas": [{"formula": "Cs2SnF6", "space_group": "P-3m1", "share_of_atoms": 0.9, "formation_energy_eV_per_atom": -3.016, "structure_is_from": "the Materials Project"}, {"formula": "Sn", "share_of_atoms": 0.1}], "energy_above_that_mixture_meV_per_atom": 10}, "measured": ["The calculation began from the structure of COD 1562486 (Tran and Halasyamani, Journal of Solid State Chemistry, 2013, doi:10.1016/j.jssc.2013.11.025).", "Measured on CsSnF3 (P21/c): volume 22.72 Å³/atom (296 K, diffraction)."], "structure": {"cell": {"a": 6.824, "b": 4.467, "c": 14.676}, "sites": [["Cs", "4c", 0.0408, 0.25, 0.1453], ["Sn", "4c", 0.451, 0.25, 0.8873], ["F", "4c", 0.0965, 0.25, 0.3663], ["F", "4c", 0.1879, 0.25, 0.9522], ["F", "4c", 0.2936, 0.25, 0.7688]], "relaxed_in": "r²SCAN", "before_relaxation": {"source": "a measured one from the Crystallography Open Database", "space_group": "P2_1/c", "cell": {"a": 4.864, "b": 6.537, "c": 15.022, "beta": 107.92}, "sites": [["Cs", "4e", 0.1204, 0.0231, 0.3584], ["Sn", "4e", 0.3636, 0.0243, 0.1156], ["F", "4e", 0.0285, 0.5502, 0.3601], ["F", "4e", 0.2932, 0.1976, 0.5518], ["F", "4e", 0.4723, 0.6836, 0.2645]]}}, "notes_on_the_results": {"notes": ["DFT reaches this structure both by itself and after a learned potential has taken the relaxation's first steps. No distortion of lower symmetry was looked for, except any that an order of spins or orbitals brings, so the crystal may be unstable against one.", "The crystal's relaxation began in space group P2_1/c with 20 atoms in the primitive cell, and ended within 0.03 Å of the higher symmetry of space group Pnma.", "Through its 4 F, Sn shares corners with 2 Sn (Sn–F–Sn 157°). That count leaves out Cs.", "Another structure of this formula, a measured one (COD 1562486) in space group P2_1/c, lies 2 meV per atom above the crystal, which counts as a tie, and has nearly the same volume.", "No moments survive from a start with parallel spins.", "The band gap is indirect, from a point near k = (0, 0.4, 0) to a point near k = (0, 0.45, 0). At their nearest, the two edges' k-points lie 0.08 Å⁻¹ apart. The least direct gap lies at a point near k = (0, 0.45, 0). Here k is in the reciprocal axes of the conventional cell."]}, "run_times": {"relaxation_and_ground_state": ["r²SCAN single point, 3 runs (20 atoms): from 11 s (12 k-points) to 27 s (24 k-points, spin-polarised) on 4 vCPUs (AMD EPYC), summing to 65 s.", "r²SCAN relaxation, 4 runs (20 atoms): from 12 s (24 k-points, 5 steps) to 16 s (24 k-points, 9 steps) on 16 vCPUs (AMD EPYC), summing to 54 s.", "r²SCAN relaxation (20 atoms, 12 k-points, 5 steps): 24 s on 4 vCPUs (AMD EPYC).", "r²SCAN single point with band energies, 3 runs (20 atoms, 24 k-points): from 8 s (bands at 20 k-points) to 12 s (bands at 53 k-points) on 16 vCPUs (AMD EPYC), summing to 29 s.", "r²SCAN+SOC single point with band energies (20 atoms, 12 k-points, bands at 14 k-points): 20 s on 16 vCPUs (AMD EPYC).", "Together these used 33 vCPU-minutes."]}}